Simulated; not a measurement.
{"material": "amorphous SiO₂/largely crystalline HfO₂ with an oxide layer of 75% Ti and 25% Pr", "family": "dipole layers between amorphous silica and largely crystalline hafnia", "design": {"dopant": "Ti", "codopant": "Pr", "share": 25}, "added_cations_1e14_per_cm2": {"Pr": 1.81, "Ti": 5.44}, "method": "Learned potentials made this structure. NEP89 quenched the two films, and PET-MAD relaxed them, and then, with every mass set to 25 u, melted the middle of the stack at 5000 K, held it at 3200 K for 4.5 ps, cooled it to 1400 K in 9 ps and then to 100 K, and relaxed it. r²SCAN in our DFT code at 500 eV (PAW, Γ point, dipole correction) then relaxed it for up to 12 steps, towards 0.12 eV/Å. Atoms tagged 0 stayed where the potentials put them, and those tagged 2 moved as one body. The undoped stacks' and crystalline oxides' values were calculated beforehand in our DFT code, with the same PAW files. A threshold shift is the vacuum step of a blank, which is the same stack with a layer of HfO₂, less this stack's. The learned potential is poor for open 4f shells, so it melted La in place of Pr, and only the DFT relaxation tells the two apart. There Pr is trivalent, with its 4f electrons held in the core, so their levels are left out of the gap.", "check_against_measurements": "This method missed its check: for six elements, differences between mean shifts were 0.32 V off, where 0.25 was allowed and predicting no change gives 0.44. That supports a large change's direction, and not its size. The other quantities are unchecked. No measured shift was compared for Pr. Measured with Ti alone, in other stacks: about +0.25 V for 1 nm of its oxide (Maeng et al., Applied Physics Letters 96, 082905, 2010).", "limits": "There is no silicon channel, gate metal or fixed charge, and the layer was put at the interface by hand. The potentials have no explicit long-range electrostatics. PET-MAD's energies favour large dipoles more than r²SCAN's do, so it probably exaggerates differences between layers. The slab's free faces can set its gap. The melt's height is fixed by an assumed volume for each oxide, which the added thickness mostly repeats.", "note": "This is one small glass. Its step scatters from glass to glass by 0.6 to 1.2 V, depending on the layer, so only the mean of many is a prediction. A state's shares are as our DFT code divides it among the atoms, and another division would give other shares.", "caution": "Some of these results are doubtful; see the notes after them.", "zero_of_the_shifts": "The blank only adds HfO₂ to HfO₂, which should shift nothing, yet its vacuum step lies 0.26 ± 0.05 V from that of the stack with no layer, for an unknown cause. So the zero of these shifts is unsure by about that much, and those from the blank were mostly more negative than the measured ones. This layer's mean shift is negative from the blank and positive from the stack with no layer, so the calculation doesn't show which way it moves a threshold.", "threshold_shift_of_all_cells_V": {"mean": -0.144, "standard_error": 0.068, "cells": 127, "mean_from_the_stack_with_no_layer": 0.122}, "r2SCAN": {"vacuum_step_hafnia_less_silica_eV": -2.045, "slab_gap_eV": 3.75, "highest_filled_state_shares": {"Si": 0.01, "O": 0.94, "Hf": 0.01, "Ti": 0.04, "Pr": 0.0}, "lowest_empty_state_shares": {"Si": 0.01, "O": 0.19, "Hf": 0.01, "Ti": 0.78, "Pr": 0.01}, "threshold_shift_V": -0.357, "largest_force_left_eV_per_angstrom": 0.108, "dopants": {"Pr": {"effective_coordination_number": 6.0, "oxygen_bond_angstrom": 2.496, "share_of_its_oxygens_on_Si": 0.31, "share_of_its_oxygens_on_Hf": 0.62}, "Ti": {"effective_coordination_number": 4.03, "oxygen_bond_angstrom": 1.846, "share_of_its_oxygens_on_Si": 0.43, "share_of_its_oxygens_on_Hf": 0.39}}, "Si_O_Si_bridges": 43, "oxygens_on_one_Si": 10, "O_O_bonds": 0}, "structure_from_the_learned_potentials": {"cell_angstrom": [10.5, 10.5, 29.0], "elements": "Si O O O O O Si Si Si O O Si O O O O Si O Si O O Si Si O O O Si O O Si O O Si Si O Si O Si O O Si Si Si O O O O O Si O O O O O O O O O Si O O O Si O Si O Si O O O Si O Hf Hf Hf O O O O O O O O O O O O Hf Hf Hf O O Hf Hf Hf O Hf Hf O Hf Hf O O O O O Hf O O O Hf Hf O Hf O O O Hf O Hf O O O O O O O O Hf O O O O O O Hf Hf Hf O Hf O O O O Ti O O O O Ti O O Ti O O O Ti Pr O O Ti O O Pr Ti O O", "tags": "11100010111010010101100000010100011110001100100101010010101101101001010122221122211221111112112221212121112211112111221221111222221221212221112211111111111111111111111", "positions_angstrom": [[9.689, 5.152, 11.426], [9.176, 5.196, 9.843], [4.14, 0.304, 9.417], [1.648, 9.165, 5.595], [3.771, 7.743, 5.217], [7.476, 1.032, 5.858], [2.091, 0.44, 12.114], [8.667, 5.42, 8.271], [6.922, 5.775, 11.886], [8.999, 1.136, 12.389], [6.492, 4.356, 11.187], [5.131, 8.196, 6.004], [8.521, 9.285, 11.321], [7.151, 5.95, 8.151], [3.136, 3.356, 7.16], [5.983, 6.031, 13.171], [9.757, 3.975, 6.248], [8.464, 5.728, 12.33], [4.71, 3.02, 7.132], [2.192, 4.293, 12.262], [1.994, 3.999, 9.552], [0.182, 9.459, 6.211], [2.316, 7.725, 5.913], [6.136, 0.165, 7.88], [9.752, 8.157, 5.873], [8.655, 4.036, 7.437], [6.038, 0.501, 6.32], [0.654, 10.126, 12.256], [9.465, 2.635, 5.443], [2.524, 3.339, 10.99], [4.958, 1.707, 6.194], [1.26, 6.576, 5.494], [10.224, 6.617, 6.058], [4.187, 9.469, 10.367], [4.126, 3.278, 10.932], [5.655, 2.952, 11.293], [7.852, 2.407, 14.425], [5.891, 5.716, 7.162], [1.317, 1.88, 8.462], [0.708, 3.971, 6.966], [5.486, 1.171, 9.084], [1.69, 5.736, 12.835], [0.189, 0.71, 8.62], [9.818, 6.382, 7.63], [6.615, 8.91, 13.074], [0.458, 9.828, 7.787], [9.933, 0.17, 5.495], [6.276, 1.676, 10.432], [9.016, 1.282, 6.211], [1.956, 1.821, 11.235], [6.062, 6.858, 5.988], [10.205, 0.39, 10.087], [9.345, 1.273, 7.832], [4.539, 5.926, 8.054], [3.699, 7.995, 9.81], [2.402, 7.455, 7.523], [0.516, 6.09, 11.718], [9.585, 5.311, 5.32], [9.678, 10.453, 11.551], [2.938, 6.756, 13.226], [4.741, 8.423, 7.575], [6.05, 0.027, 15.063], [6.996, 8.705, 11.526], [5.104, 2.772, 8.676], [6.1, 8.935, 14.599], [5.697, 9.625, 5.497], [1.774, 3.389, 8.031], [9.918, 3.679, 12.099], [5.662, 4.224, 6.562], [2.642, 5.946, 16.427], [3.788, 7.325, 8.33], [5.779, 9.431, 10.724], [4.356, 4.487, 23.343], [7.856, 9.74, 23.362], [6.105, 1.823, 22.247], [7.856, 0.708, 21.969], [9.554, 9.833, 19.985], [5.426, 2.609, 15.811], [6.107, 8.445, 23.731], [4.357, 3.234, 21.759], [7.859, 8.489, 21.776], [7.484, 4.867, 18.502], [4.034, 4.534, 14.355], [6.103, 5.634, 23.776], [6.102, 0.388, 23.783], [2.6, 9.835, 19.869], [6.036, 2.46, 19.953], [2.57, 6.12, 18.467], [4.41, 8.792, 19.612], [6.027, 6.247, 17.951], [10.287, 8.746, 15.473], [4.356, 0.707, 21.961], [9.534, 5.975, 18.482], [0.815, 3.372, 19.579], [4.355, 9.741, 23.358], [0.855, 0.708, 21.962], [0.855, 4.488, 23.349], [4.033, 4.041, 16.272], [4.358, 8.486, 21.775], [7.938, 3.244, 19.607], [7.854, 4.487, 23.347], [2.566, 2.009, 20.09], [2.605, 0.391, 23.779], [6.135, 7.29, 20.018], [6.248, 9.862, 19.558], [0.192, 1.498, 14.43], [2.607, 7.077, 22.256], [9.602, 3.195, 23.722], [2.3, 0.309, 16.191], [9.632, 1.998, 20.133], [4.144, 3.272, 19.638], [0.876, 8.69, 19.702], [9.608, 8.447, 23.732], [7.851, 8.675, 19.62], [9.617, 4.484, 19.865], [8.093, 1.948, 18.085], [7.856, 5.962, 21.963], [9.605, 1.826, 22.251], [2.128, 3.32, 15.767], [9.607, 7.078, 22.257], [2.607, 5.636, 23.776], [9.565, 7.281, 20.089], [0.795, 9.944, 18.102], [2.628, 7.345, 20.147], [0.88, 7.268, 18.256], [2.607, 3.195, 23.714], [0.851, 3.235, 21.765], [9.607, 0.39, 23.783], [2.606, 1.824, 22.245], [7.855, 3.235, 21.762], [4.278, 7.383, 18.153], [9.605, 5.635, 23.777], [0.857, 5.96, 21.963], [2.498, 4.562, 19.787], [0.856, 8.486, 21.775], [9.687, 0.67, 18.472], [0.856, 9.742, 23.358], [6.106, 7.078, 22.255], [6.104, 3.193, 23.716], [2.498, 0.66, 18.247], [9.95, 3.817, 15.098], [5.607, 2.36, 12.8], [4.357, 5.96, 21.958], [2.606, 8.448, 23.729], [6.21, 1.82, 14.377], [6.84, 7.156, 11.018], [0.778, 1.972, 18.129], [7.293, 8.235, 15.468], [7.878, 7.326, 18.022], [1.856, 1.59, 15.031], [3.868, 2.319, 17.874], [4.686, 8.157, 14.829], [8.875, 8.178, 16.343], [0.955, 5.856, 14.307], [5.444, 5.74, 16.09], [3.162, 9.843, 11.559], [9.468, 2.538, 13.532], [1.935, 8.058, 15.332], [0.699, 4.728, 17.91], [2.692, 0.909, 13.548], [4.615, 6.194, 14.279], [9.665, 6.318, 16.454], [8.445, 9.715, 17.61], [6.076, 0.783, 17.542], [0.557, 4.846, 15.846], [4.557, 4.793, 18.317], [4.222, 10.082, 18.0]]}, "structure_after_r2SCAN": {"cell_angstrom": [10.5, 10.5, 29.0], "elements": "Si O O O O O Si Si Si O O Si O O O O Si O Si O O Si Si O O O Si O O Si O O Si Si O Si O Si O O Si Si Si O O O O O Si O O O O O O O O O Si O O O Si O Si O Si O O O Si O Hf Hf Hf O O O O O O O O O O O O Hf Hf Hf O O Hf Hf Hf O Hf Hf O Hf Hf O O O O O Hf O O O Hf Hf O Hf O O O Hf O Hf O O O O O O O O Hf O O O O O O Hf Hf Hf O Hf O O O O Ti O O O O Ti O O Ti O O O Ti Pr O O Ti O O Pr Ti O O", "tags": "11100010111010010101100000010100011110001100100101010010101101101001010122221122211221111112112221212121112211112111221221111222221221212221112211111111111111111111111", "positions_angstrom": [[9.558, 5.041, 11.422], [9.107, 5.153, 9.839], [4.091, 0.297, 9.366], [1.648, 9.165, 5.595], [3.771, 7.743, 5.217], [7.476, 1.032, 5.858], [2.01, 0.342, 12.067], [8.667, 5.42, 8.271], [6.81, 5.68, 11.855], [8.855, 0.965, 12.281], [6.404, 4.255, 11.171], [5.131, 8.196, 6.004], [8.466, 9.118, 11.263], [7.151, 5.95, 8.151], [3.136, 3.356, 7.16], [5.844, 5.904, 13.13], [9.757, 3.975, 6.248], [8.342, 5.637, 12.331], [4.71, 3.02, 7.132], [2.039, 4.169, 12.252], [1.973, 3.974, 9.562], [0.182, 9.459, 6.211], [2.316, 7.725, 5.913], [6.136, 0.165, 7.88], [9.752, 8.157, 5.873], [8.655, 4.036, 7.437], [6.038, 0.501, 6.32], [0.589, 9.993, 12.166], [9.465, 2.635, 5.443], [2.44, 3.247, 10.984], [4.958, 1.707, 6.194], [1.26, 6.576, 5.494], [10.224, 6.617, 6.058], [4.16, 9.459, 10.312], [4.04, 3.161, 10.969], [5.576, 2.852, 11.311], [7.726, 2.117, 14.456], [5.891, 5.716, 7.162], [1.317, 1.88, 8.462], [0.708, 3.971, 6.966], [5.455, 1.154, 9.064], [1.507, 5.586, 12.834], [0.189, 0.71, 8.62], [9.818, 6.382, 7.63], [6.428, 8.852, 12.962], [0.458, 9.828, 7.787], [9.933, 0.17, 5.495], [6.216, 1.607, 10.438], [9.016, 1.282, 6.211], [1.856, 1.731, 11.215], [6.062, 6.858, 5.988], [10.148, 0.333, 10.052], [9.345, 1.273, 7.832], [4.539, 5.926, 8.054], [3.659, 7.978, 9.804], [2.402, 7.455, 7.523], [0.38, 5.981, 11.706], [9.585, 5.311, 5.32], [9.605, 10.307, 11.472], [2.74, 6.602, 13.273], [4.741, 8.423, 7.575], [5.888, -0.254, 15.076], [6.912, 8.606, 11.441], [5.104, 2.772, 8.676], [5.934, 8.698, 14.486], [5.697, 9.625, 5.497], [1.774, 3.389, 8.031], [9.743, 3.546, 12.05], [5.662, 4.224, 6.562], [2.283, 5.494, 16.353], [3.788, 7.325, 8.33], [5.762, 9.381, 10.594], [3.933, 3.927, 23.216], [7.433, 9.18, 23.234], [5.682, 1.263, 22.12], [7.433, 0.148, 21.842], [9.15, 9.314, 19.872], [5.201, 2.297, 15.773], [5.684, 7.885, 23.604], [3.934, 2.674, 21.632], [7.436, 7.929, 21.649], [7.097, 4.343, 18.418], [3.831, 4.311, 14.216], [5.68, 5.074, 23.649], [5.679, -0.172, 23.656], [2.203, 9.305, 19.782], [5.637, 1.903, 19.825], [2.146, 5.584, 18.388], [4.001, 8.262, 19.496], [5.65, 5.755, 17.934], [10.049, 8.278, 15.436], [3.933, 0.147, 21.834], [9.101, 5.439, 18.378], [0.421, 2.834, 19.442], [3.932, 9.181, 23.231], [0.432, 0.148, 21.835], [0.432, 3.928, 23.222], [3.757, 3.713, 16.073], [3.935, 7.926, 21.648], [7.539, 2.694, 19.486], [7.431, 3.927, 23.22], [2.149, 1.466, 19.956], [2.183, -0.169, 23.652], [5.732, 6.748, 19.903], [5.839, 9.317, 19.405], [-0.036, 1.185, 14.315], [2.184, 6.517, 22.129], [9.179, 2.635, 23.595], [1.939, -0.221, 16.057], [9.236, 1.457, 20.001], [3.75, 2.72, 19.496], [0.472, 8.168, 19.594], [9.186, 7.887, 23.605], [7.466, 8.166, 19.485], [9.221, 3.934, 19.733], [7.688, 1.413, 17.964], [7.433, 5.402, 21.836], [9.182, 1.266, 22.124], [1.926, 2.913, 15.71], [9.184, 6.518, 22.13], [2.184, 5.076, 23.649], [9.134, 6.738, 19.968], [0.417, 9.426, 18.005], [2.2, 6.805, 20.046], [0.472, 6.756, 18.163], [2.184, 2.635, 23.587], [0.428, 2.675, 21.638], [9.184, -0.17, 23.656], [2.183, 1.264, 22.118], [7.432, 2.675, 21.634], [3.854, 6.836, 18.085], [9.182, 5.075, 23.65], [0.434, 5.4, 21.836], [2.117, 4.005, 19.671], [0.433, 7.926, 21.648], [9.293, 0.15, 18.338], [0.433, 9.182, 23.23], [5.683, 6.518, 22.128], [5.682, 2.633, 23.589], [2.118, 0.116, 18.151], [9.824, 3.526, 14.93], [5.546, 2.246, 12.817], [3.934, 5.4, 21.831], [2.183, 7.888, 23.602], [6.086, 1.561, 14.361], [6.721, 7.05, 10.98], [0.386, 1.459, 17.969], [7.104, 7.859, 15.238], [7.481, 6.812, 17.888], [1.579, 1.219, 15.005], [3.557, 1.688, 17.796], [4.509, 7.945, 14.732], [8.607, 7.72, 16.224], [0.722, 5.671, 14.275], [5.134, 5.475, 16.02], [3.152, 9.822, 11.522], [9.29, 2.336, 13.452], [1.81, 7.812, 15.323], [0.337, 4.25, 17.818], [2.558, 0.765, 13.538], [4.461, 5.978, 14.223], [9.303, 5.828, 16.354], [8.097, 9.178, 17.505], [5.599, 0.355, 17.456], [0.291, 4.625, 15.781], [4.205, 4.245, 18.182], [3.78, 9.476, 17.849]]}, "notes_on_the_results": {"known_limit": "Where our DFT code holds a lanthanide's 4f shell in the core, it uses pslibrary's PAW files with an added f projector. That projector was set by agreement with VASP, so a repeat in VASP isn't wholly independent. "}, "run_times": ["melt and quench of 2 cells with the learned potential PET-MAD, 64 runs (167 atoms): 2,218 to 6,392 s each on 4 vCPUs (AMD EPYC, Intel Xeon).", "r²SCAN relaxation in our DFT code, 128 runs (167 atoms): 130 to 1,013 s each on 16 vCPUs (AMD EPYC, Intel Xeon).", "HSE06 single point in our DFT code, 4 runs (167 atoms): 500 to 757 s each on 16 vCPUs (AMD EPYC)."]}